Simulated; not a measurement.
{"formula": "NiCoAsO6", "space_group": "P-31c", "property": "relaxed structure and formation energy", "method": {"name": "r²SCAN+U (U = 2.4 eV on Ni and 2.3 eV on Co)", "program": "dft", "known_error": "On oxides and halides with a U in our tests, it missed measured formation enthalpies by 0.03 eV per atom and volumes by 1% on average. Its competing phases and elements may have used one too. Put on one zero, their energies agreed within 0.13 meV per atom in nine of ten, but about one magnetic run in fifty ended in another state."}, "notes": ["A learned potential took the relaxation's first steps, and DFT finished it. No distortion of lower symmetry was looked for, except any that an order of spins or orbitals brings, so the crystal may be unstable against one.", "The hull is built from a list of measured and predicted phases of these elements, in the same method. Most of those were relaxed by a learned potential and then loosely by DFT, which in a few left the potential's cell as it was.", "The energies of the metals with a U, and of O₂, F₂ and Cl₂, each have a shift that is fitted to measured formation enthalpies.", "The states at the Fermi level are averaged over about 0.1 eV.", "The formation energy is relative to Ni's fitted energy, Co's fitted energy, black As (not its usual form) and O₂'s fitted energy.", "Our list of phases has no other structure of this formula, so none was compared.", "r²SCAN+U can choose the wrong magnetic order, or give one to a crystal that really has none."], "caution": "Some of these results are doubtful; see the notes after them.", "structure": {"cell": {"a": 4.79, "c": 8.529}, "sites": [["Ni", "2b", 0, 0, 0], ["Co", "2c", "1/3", "2/3", 0.25], ["As", "2d", "2/3", "1/3", 0.25], ["O", "12i", 0.0041, 0.3549, 0.6348]], "relaxed_in": "r²SCAN+U (U = 2.4 eV on Ni and 2.3 eV on Co)", "before_relaxation": {"source": "a calculated one from the Alexandria database", "space_group": "P-31c", "cell": {"a": 4.85, "c": 8.694}, "sites": [["Ni", "2b", 0, 0, 0], ["Co", "2c", "1/3", "2/3", 0.25], ["As", "2d", "2/3", "1/3", 0.25], ["O", "12i", 0.0018, 0.3556, 0.635]]}}, "values": {"formation_energy_eV_per_atom": -1.075, "energy_above_hull_meV_per_atom": 129, "band_gap_eV": 0.0, "states_at_fermi_level_per_eV_per_atom": 0.38, "unenhanced_sommerfeld_coefficient_mJ_per_K2_per_mol_of_atoms": 0.9, "density_g_per_cm3": 5.65, "volume_Å3_per_atom": 9.41, "magnetic_order": "ferromagnetic", "kind_of_order_is_decided_in_this_method": true, "net_moment_μB_per_formula_unit": 4.0, "dimensions_of_bonding": 3, "is_polar": false, "nearest_neighbours_Å": {"As–O": 1.82, "Co–O": 1.85, "Ni–O": 2.04}, "neighbours": {"Ni": "6 O at 2.04 Å [NiO₆ octahedron]", "Co": "6 O at 1.85 Å [CoO₆ octahedron, angles 82 to 94°]", "As": "6 O at 1.82 Å [AsO₆ octahedron, angles 83 to 94°]", "O": "1 As at 1.82 Å, 1 Co at 1.85 Å and 1 Ni at 2.04 Å"}, "shortest_distances_of_other_pairs_Å": {"Ni–Co": 3.49}, "lowest_mixture_of_other_formulas": [{"formula": "Ni3(AsO4)2", "space_group": "Cmce", "share_of_atoms": 0.481, "formation_energy_eV_per_atom": -1.414, "structure_is_from": "the Materials Project"}, {"formula": "Co3O4", "space_group": "Fd-3m", "share_of_atoms": 0.216, "formation_energy_eV_per_atom": -1.309, "structure_is_from": "the Materials Project"}, {"formula": "CoAs2O6", "space_group": "P-31m", "share_of_atoms": 0.167, "formation_energy_eV_per_atom": -1.44, "structure_is_from": "the Materials Project"}, {"formula": "O2", "share_of_atoms": 0.136}], "energy_above_that_mixture_meV_per_atom": 129}, "notes_on_the_results": {"notes": ["Through its 6 O, Ni shares corners with 6 Co and 6 As. Through its 6 O, Co shares edges with 3 As, and corners with 6 Ni. Through its 6 O, As shares edges with 3 Co, and corners with 6 Ni.", "The Ni and Co ions lie on a symmetry axis and, by a rough count from the net moment, may have their d level partly filled, and no run started from a Jahn–Teller distortion that alternates from ion to ion. So r²SCAN+U could have missed a gap that needs such a distortion, or an order of the orbitals or charges.", "Occupations of the d shells' natural orbitals, out of 1 for each spin, with U = 2.3 eV on Co and 2.4 eV on Ni: Ni, majority 1.00 × 3, 0.99 × 2 and minority 0.98 × 2, 0.94, 0.15 × 2; Co, majority 1.00 × 3, 0.51 × 2 and minority 0.95 × 2, 0.42 × 2, 0.33.", "The electrons with a U may settle in several states, and this is the lowest that a search found in this cell.", "The crystal comes out as a metal with its U, which suits insulators: a U favours moments, and an order of charges or orbitals that would open a gap can be missed."]}, "run_times": {"relaxation_and_ground_state": ["The learned potential PET-OMat, first guess at the structure, which DFT may not use (18 atoms): 8 s on 4 vCPUs (AMD EPYC).", "r²SCAN+U single point, 21 runs (18 atoms): from 10 s (48 k-points, spin-polarised, light settings) to 53 s (75 k-points, spin-polarised) on 4 vCPUs (AMD EPYC), summing to 8.6 min.", "r²SCAN+U single point, 19 runs (spin-polarised): from 12 s (18 atoms, 196 k-points, light settings) to 5.4 min (72 atoms, 192 k-points) on 16 vCPUs (AMD EPYC), summing to 17 min.", "r²SCAN+U search for the lowest filling of the orbitals, 3 runs (18 atoms, 18 k-points, spin-polarised, light settings): 12 s to 6.1 min each on 4 vCPUs (AMD EPYC), summing to 8.3 min.", "r²SCAN+U relaxation, 5 runs (spin-polarised): from 21 s (18 atoms, 320 k-points, 6 steps) to 4.8 min (72 atoms, 72 k-points, 13 steps) on 16 vCPUs (AMD EPYC), summing to 9.8 min.", "r²SCAN+U single point with band energies, 3 runs (18 atoms, 768 k-points, spin-polarised): from 22 s (bands at 34 k-points) to 44 s (bands at 12 k-points) on 16 vCPUs (AMD EPYC), summing to 1.8 min.", "Together these used 8.7 vCPU-hours."]}}